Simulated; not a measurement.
{"kind": "a ferroelectric domain wall in a random alloy", "material": "Al₀.₉₅₄Sc₀.₀₄₆N", "phase": "wurtzite (P6₃mc), whose non-polar parent has flat hexagonal layers. That phase is assumed, and needn't be the stable one, nor switch in practice", "condition": "on its own relaxed lattice", "wall": "180° wall on (10-10), the zigzag inversion boundary IDB*", "method": "Plane-wave PAW DFT at 0 K, with no applied field and no zero-point energy, in our DFT code, whose builds are named with the runs below. The main method is r²SCAN+rVV10, on whose forces the structures were relaxed. The periodic cell has 216 sites and two walls, and is 24 Å long. It holds one random arrangement (number 3), with the guests spread evenly over the planes, and its lattice is the single domain's, relaxed in the host's shape. The wall's energy is the mean of four walls, from two cells in which the domains have changed places, so that the alloy's local preference for either domain cancels. One wall was then put at four places, 2.7 Å apart, which climbing elastic bands join, with the wall held flat, so that all the rows of atoms in one plane reverse together. A wall that moves row by row meets lower barriers. The learned potential PET-MAD proposed starts and steps. It relaxed 6 shaken copies of each single domain, 11 of each place of the wall and several starting paths for each band, and DFT tried the lowest. A copy of a single domain in which a row had reversed wasn't counted, though in a rich alloy one can be lower. The values in r²SCAN, PBEsol, LDA and HSE06 are single points on the main method's structures, stretched as each one's lattice of the pure host is, which tend to agree better than separate relaxations would. In a rich alloy the pure host's stretch leaves the other methods under stress. VASP 6.6.1 repeated the main method's points, with its own PAW potentials at 600 eV, and a roughly converged run put another spin state of one structure 5.0 eV higher. Our DFT code's energies are on a shifted 2×2×1 k-mesh, at a cutoff of 540 eV (510 in HSE06). Its search for lower electronic states was on for each of those points, which were closed shells, without spin.", "numerical_checks": "One arrangement in a small cell is only a sample. Along one series of AlScN the wall's energy strayed from a smooth trend by up to about 20%. Barriers hold only for the cell that is named, since in AlN eight lone defects' effects on one changed by 100% of their mean size, on average, in a cell of twice the area.", "series": ["The 180° wall on (10-10), the zigzag inversion boundary IDB*, in AlN alloyed with Sc, in arrangement 3, changing the share of its Al that is replaced", "The 180° wall on (10-10), the zigzag inversion boundary IDB*, in AlN with about 4% of its Al replaced, in arrangement 3, changing the guests"], "lab_check": "No measured barrier or binding energy was found, nor any directly measured wall energy, so those are unchecked. The main method met five of six marks on walls' structure and gap, which were set beforehand. At GaN's (10-10) wall one domain's Ga layers lie 7.5 pm along c from the other's N layers, against a measured 8 ± 1 (7% less), and the wall expands by 4.7 pm, against 0 ± 4, which is the miss (1.7% of the planes' spacing; Labat et al., doi:10.1021/acsnano.5b03857). That plane is lower than (11-20), as is seen. The gap there is unchanged within 0.4%, where luminescence suggests a fall of 0.55% (arXiv:1607.04036). That met its mark only barely, so small changes of a gap shouldn't be trusted. In GaN with 31% Sc, the steps between facing columns are 2% larger for the metals, and 15% smaller for N, than those imaged in a film that its authors modelled at that share (arXiv:2312.08645).", "wall_energy_mJ_per_m2": {"r²SCAN+rVV10": 241, "r²SCAN": 229, "PBEsol": 236, "LDA": 248, "HSE06": 232, "r²SCAN+rVV10 in VASP": 239}, "mean_barrier_of_the_three_steps_in_both_directions_mJ_per_m2": {"r²SCAN+rVV10": 530, "r²SCAN": 529, "PBEsol": 483, "LDA": 509, "HSE06": 523, "r²SCAN+rVV10 in VASP": 536}, "agreement": "The methods agree on the sign of the wall's energy, and span 8% of the largest value. The methods agree on the sign of the mean barrier to one step of the wall, and span 9% of the largest value.", "frame": "The wall lies in the xy plane, with the domain A above it and B below, and a step moves it upwards, so that B grows. From the non-polar parent, A's cations are shifted against its anions towards +x, and B's towards −x, and at a 90° wall both towards +z as well. A row is a line of atoms along x.", "steps": [{"band": 1, "cations_in_the_rows_that_reverse": {"Al": 11, "Sc": 1}, "barrier_upwards_and_downwards_eV": {"r²SCAN+rVV10": [3.025, 3.153], "r²SCAN": [3.037, 3.158], "PBEsol": [2.763, 2.882], "LDA": [2.858, 2.985], "HSE06": [2.993, 3.117], "r²SCAN+rVV10 in VASP": [3.064, 3.19]}}, {"band": 2, "cations_in_the_rows_that_reverse": {"Al": 12}, "barrier_upwards_and_downwards_eV": {"r²SCAN+rVV10": [3.153, 3.022], "r²SCAN": [3.144, 3.02], "PBEsol": [2.909, 2.787], "LDA": [3.027, 2.896], "HSE06": [3.101, 2.975], "r²SCAN+rVV10 in VASP": [3.184, 3.055]}}, {"band": 3, "cations_in_the_rows_that_reverse": {"Al": 11, "Sc": 1}, "barrier_upwards_and_downwards_eV": {"r²SCAN+rVV10": [3.028, 3.157], "r²SCAN": [3.04, 3.162], "PBEsol": [2.766, 2.887], "LDA": [2.862, 2.991], "HSE06": [2.996, 3.121], "r²SCAN+rVV10 in VASP": [3.069, 3.197]}}], "in_r²SCAN+rVV10": {"lattice_Å": {"a": 3.124, "c": 4.984}, "shift_between_the_domains_as_a_share_of_the_pure_host's": 0.993, "wall's_area_in_the_cell_Å2": 93.4, "pure_host's_wall_energy_mJ_per_m2": 257, "bonds_and_charges": {"about": "An ion's neighbours are the counter-ions within 1.27 times the mean of its three shortest bonds.", "in_a_single_domain": {"Al": {"ions_by_number_of_neighbours": {"4": 103}, "shortest_mean_longest_bond_Å": [1.845, 1.892, 1.949], "least_and_most_Bader_charge": [2.5, 2.5]}, "N": {"least_and_most_Bader_charge": [-2.5, -2.34]}, "Sc": {"ions_by_number_of_neighbours": {"4": 5}, "shortest_mean_longest_bond_Å": [2.038, 2.051, 2.086], "least_and_most_Bader_charge": [1.88, 1.89]}}, "within_2.9_Å_of_the_walls": {"Al": {"ions_by_number_of_neighbours": {"4": 46}, "shortest_mean_longest_bond_Å": [1.847, 1.887, 1.991], "least_and_most_Bader_charge": [2.5, 2.51]}, "N": {"least_and_most_Bader_charge": [-2.51, -2.34]}, "Sc": {"ions_by_number_of_neighbours": {"4": 2}, "shortest_mean_longest_bond_Å": [2.021, 2.05, 2.127], "least_and_most_Bader_charge": [1.89, 1.89]}}}}, "gap_on_the_k-mesh,_which_misses_Γ,_in_a_single_domain_and_with_the_walls_eV": {"r²SCAN+rVV10": [5.23, 5.04], "HSE06": [6.13, 5.98]}, "structure_in_r²SCAN+rVV10": {"about": "The atoms within 2.9 Å of the plane where the domains were joined, in Å.", "cell": [[9.968, 0.0, 0.0], [0.0, 9.373, 0.0], [-0.031, 1.558, 24.411]], "atoms": ["Al -0.353 6.244 -1.802", "N 2.739 6.250 -1.816", "Al -0.360 0.013 -1.789", "N 2.790 -0.148 -1.905", "Al -0.356 3.119 -1.798", "N 2.786 3.273 -1.914", "Al 4.629 6.250 -1.805", "N 7.729 6.236 -1.790", "Al 4.658 -0.049 -1.842", "N 7.704 0.018 -1.786", "Al 4.654 3.175 -1.853", "N 7.706 3.122 -1.829", "Al 2.141 7.782 -0.951", "N 0.215 7.811 -0.936", "Sc 2.319 1.565 -0.917", "N 0.192 1.567 -0.901", "Al 2.146 4.715 -0.952", "N 0.223 4.684 -0.935", "Al 7.151 7.805 -0.935", "N 5.237 7.798 -0.939", "Al 7.107 1.577 -0.951", "N 5.116 1.567 -0.948", "Al 7.141 4.680 -0.947", "N 5.227 4.696 -0.945", "Al 0.311 7.815 0.951", "N 2.235 7.816 0.946", "Al 0.312 1.567 0.981", "N 2.215 1.566 1.121", "Al 0.317 4.679 0.949", "N 2.242 4.679 0.945", "Al 5.310 7.809 0.947", "N 7.237 7.810 0.952", "Al 5.284 1.568 0.954", "N 7.200 1.581 0.913", "Al 5.309 4.686 0.940", "N 7.233 4.671 0.920", "Al 2.821 9.354 1.860", "N -0.274 9.371 1.832", "Al 2.823 3.146 1.872", "N -0.278 3.131 1.832", "Al 2.824 6.247 1.802", "N -0.257 6.245 1.818", "Al 7.800 9.401 1.779", "N 4.707 9.368 1.810", "Al 7.798 3.125 1.803", "N 4.717 3.134 1.828", "Al 7.814 6.222 1.780", "N 4.710 6.247 1.800"]}, "run_times": ["r²SCAN+rVV10 relaxation of the unit cell in our DFT code, with starts or steps proposed by the learned potential PET-MAD, and its Berry phases (4 atoms): 26 s on 8 vCPUs (AMD EPYC).", "r²SCAN+rVV10 relaxations and elastic bands of a clean wall in our DFT code, with starts or steps proposed by the learned potential PET-MAD (36 atoms): 259 s on 8 vCPUs (AMD EPYC).", "r²SCAN+rVV10 single points in our DFT code, with a search for lower electronic states (36 atoms): 39 s on 8 vCPUs (AMD EPYC).", "r²SCAN+rVV10 relaxations of the alloy's two single domains, in our DFT code, with starts or steps proposed by the learned potential PET-MAD (216 atoms): 312 s on 16 vCPUs (AMD EPYC).", "r²SCAN+rVV10 relaxations of the alloy with the wall at one place, in our DFT code, with starts or steps proposed by the learned potential PET-MAD, 5 runs (216 atoms): 108 to 223 s each on 16 vCPUs (AMD EPYC, Intel Xeon).", "r²SCAN+rVV10 elastic bands of one step of the wall, in our DFT code, with starts or steps proposed by the learned potential PET-MAD, 3 runs (216 atoms): 937 to 1,406 s each on 16 vCPUs (AMD EPYC).", "r²SCAN+rVV10 single points in our DFT code, with a search for lower electronic states (216 atoms): 812 s on 16 vCPUs (AMD EPYC).", "r²SCAN relaxation of the unit cell in our DFT code, with starts or steps proposed by the learned potential PET-MAD, and its Berry phases (4 atoms): 22 s on 8 vCPUs (AMD EPYC).", "r²SCAN single points in our DFT code, with a search for lower electronic states (216 atoms): 959 s on 16 vCPUs (AMD EPYC).", "PBEsol relaxation of the unit cell in our DFT code, with starts or steps proposed by the learned potential PET-MAD, and its Berry phases (4 atoms): 20 s on 8 vCPUs (AMD EPYC).", "PBEsol single points in our DFT code, with a search for lower electronic states (216 atoms): 260 s on 16 vCPUs (AMD EPYC).", "LDA relaxation of the unit cell in our DFT code, with starts or steps proposed by the learned potential PET-MAD, and its Berry phases (4 atoms): 17 s on 8 vCPUs (AMD EPYC).", "LDA single points in our DFT code, with a search for lower electronic states (216 atoms): 127 s on 16 vCPUs (AMD EPYC).", "HSE06 relaxation of the unit cell in our DFT code, with starts or steps proposed by the learned potential PET-MAD (4 atoms): 19 s on 8 vCPUs (AMD EPYC).", "HSE06 single points in our DFT code, with a search for lower electronic states (216 atoms): 110 s on one H200."]}